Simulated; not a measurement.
{"material": "amorphous Ti₁O₁.₇₁N₀.₁₉ on GaN", "family": "amorphous insulators on GaN and silicon carbide", "design": {"channel": "GaN", "host": "Ti", "guest": null, "share": 0.3, "nitrogen": 0.1}, "what": "one cell of amorphous Ti₁O₁.₇₁N₀.₁₉", "formula": "Ti36N6O63", "method": "Quenched from the melt with the learned potential PET-MAD, which also gave the vibrations, and relaxed with its cell in r²SCAN (our DFT code). The gap with vibrations is from one snapshot, so its difference from the gap at rest is noisy. A gap is at Γ. It passes over one filled level for every 20 anions, and up to as many empty ones that are spread over fewer than ten atoms. The number of empty levels that are passed over is 3 in r²SCAN, 1 in HSE06, and in dielectric-dependent PBE0 1 at rest and 3 in the snapshot. So those four gaps may not all end on the same level. With 1 empty level passed over in each, and the same filled ones, the gaps would be 2.86, 3.90, 4.21 and 4.14 eV. Our DFT code is version 0.2.0, and VASP is version 6.6.1, in our patched build r10. PET-MAD gives forces in two ways, as the gradient of its energy and by a quicker direct prediction, which needn't agree with it. This cell was quenched with the gradient, and the glasses in the method's own check against measurements with the direct forces. The optical permittivity is from r²SCAN in VASP.", "check_against_measurements": {"summary": "Barriers for holes were compared with 18 photoemission values from three groups, mostly of simple oxides on GaN. A change of insulator within one group's values was 0.63 eV off, against 1.03 eV for predicting no change, but among the metal oxides alone it was hardly better than predicting no change. Barriers for electrons failed the same check (1.6 eV off, no better than no change), and oxynitrides, the interface's own dipole and the other properties are unchecked.", "properties": {"barrier for holes": {"bar": "missed, with an error in a change of 0.63 eV, where 0.5 was allowed and predicting no change gives 1.03", "least_change_taken_as_resolved": "0.65 eV"}}, "failed": {"barrier for electrons": "an error in a change of 1.63 eV, against a bar of 0.50 and 1.60 for predicting no change"}}, "known_limit": "Against 12 measured cases on GaN and SiC, ten of this method's conduction edges were within about 0.8 eV, as often high as low. MgO's was about 3 eV too low, and that of an oxide of Al and Ti 1.5 eV too high. So a change in the barrier for electrons between insulators was no better than predicting none.", "caveats": ["By our own rule, a cell is partly crystallised if its cations' strongest Bragg peak is over half a perfect crystal's. Glassy ones have 0.15 to 0.4 of it, and some lie between.", "The hybrid's gaps of these glasses can miss those of real films by about 2 eV either way. Silica's is 9.9 eV against a measured 8.9 (Afanas'ev and Stesmans, 2000), and MgO's barriers on GaN are 2.3 eV for holes and 0.1 for electrons, against a measured 1.2 and 2.8 (Supardan and colleagues, 2019)."], "quench_ps": 14.7, "partly_crystallised": false, "density_g_cm3": 3.49, "optical_permittivity_zz": 5.032, "gap_ev": {"r2scan": 2.981, "hse06": 3.895, "dielectric_dependent_pbe0": 4.21, "dielectric_dependent_pbe0_with_vibrations": 4.356}, "cations": {"Ti": {"anions_around": 5.472, "median_bond_angstrom": 1.942}}, "largest_force_left_ev_angstrom": 0.063, "structure_from_learned_potential": {"lattice_angstrom": [[11.042, 0.0, 0.0], [0.0, 11.042, 0.0], [0.0, 0.0, 11.042]], "sites_fractional": [["Ti", 0.9279, 0.1806, 0.5738], ["O", 0.2207, 0.4623, 0.5563], ["Ti", 0.0909, 0.836, 0.2657], ["Ti", 0.473, 0.7511, 0.5881], ["Ti", 0.0068, 0.6576, 0.6795], ["O", 0.4459, 0.5614, 0.5494], ["O", 0.8165, 0.6915, 0.1631], ["Ti", 0.2815, 0.6783, 0.8364], ["Ti", 0.9556, 0.9046, 0.4924], ["O", 0.2126, 0.8194, 0.8884], ["Ti", 0.8405, 0.7527, 0.9589], ["O", 0.6236, 0.6574, 0.673], ["N", 0.6626, 0.5116, 0.4339], ["O", 0.2285, 0.0532, 0.5447], ["O", 0.972, 0.0648, 0.4634], ["O", 0.6475, 0.0926, 0.0518], ["O", 0.3523, 0.6275, 0.2752], ["Ti", 0.6595, 0.0403, 0.5738], ["O", 0.3262, 0.481, 0.807], ["N", 0.0677, 0.2711, 0.6087], ["O", 0.1177, 0.837, 0.4404], ["Ti", 0.6657, 0.1069, 0.2288], ["O", 0.1854, 0.9742, 0.2781], ["Ti", 0.6499, 0.9559, 0.9301], ["Ti", 0.1332, 0.3268, 0.2024], ["O", 0.3187, 0.2678, 0.6616], ["Ti", 0.0966, 0.8562, 0.996], ["O", 0.7046, 0.2705, 0.2787], ["O", 0.7308, 0.81, 0.8294], ["O", 0.5192, 0.5453, 0.9348], ["O", 0.3286, 0.8139, 0.5593], ["O", 0.1571, 0.6409, 0.7379], ["Ti", 0.6222, 0.5111, 0.6022], ["O", 0.9854, 0.5507, 0.5593], ["Ti", 0.5023, 0.1603, 0.9863], ["O", 0.2062, 0.1035, 0.8118], ["O", 0.297, 0.6128, 0.9938], ["Ti", 0.6288, 0.4942, 0.0524], ["Ti", 0.7226, 0.6295, 0.3013], ["O", 0.1042, 0.0236, 0.0219], ["O", 0.8967, 0.6206, 0.7992], ["O", 0.5993, 0.5761, 0.2028], ["Ti", 0.9595, 0.0771, 0.1259], ["Ti", 0.2443, 0.6125, 0.1601], ["O", 0.5238, 0.3761, 0.642], ["Ti", 0.4725, 0.5609, 0.378], ["O", 0.6194, 0.9325, 0.2226], ["N", 0.2764, 0.436, 0.1331], ["Ti", 0.3975, 0.3204, 0.2151], ["O", 0.0038, 0.438, 0.1102], ["O", 0.9769, 0.8164, 0.6416], ["O", 0.5869, 0.2598, 0.8726], ["O", 0.9538, 0.8646, 0.8854], ["Ti", 0.959, 0.5882, 0.1601], ["Ti", 0.0687, 0.4124, 0.5073], ["O", 0.4367, 0.4019, 0.3511], ["O", 0.5078, 0.7287, 0.4152], ["N", 0.821, 0.0452, 0.2276], ["O", 0.5065, 0.0351, 0.8884], ["O", 0.7142, 0.7836, 0.3519], ["Ti", 0.1933, 0.1655, 0.6592], ["O", 0.5432, 0.1256, 0.6562], ["O", 0.7561, 0.1885, 0.616], ["O", 0.8037, 0.9405, 0.5849], ["Ti", 0.2205, 0.1454, 0.9639], ["Ti", 0.3482, 0.4262, 0.6506], ["N", 0.4035, 0.9648, 0.3506], ["O", 0.5081, 0.381, 0.0832], ["O", 0.8911, 0.3257, 0.4691], ["O", 0.9905, 0.6795, 0.0187], ["O", 0.012, 0.2064, 0.2059], ["Ti", 0.8144, 0.4828, 0.8462], ["O", 0.1911, 0.7881, 0.1272], ["Ti", 0.3702, 0.4417, 0.9753], ["Ti", 0.9489, 0.3127, 0.9991], ["O", 0.3385, 0.0552, 0.0529], ["Ti", 0.3306, 0.0651, 0.2202], ["N", 0.262, 0.2187, 0.2425], ["Ti", 0.5875, 0.7019, 0.854], ["O", 0.7219, 0.6166, 0.9446], ["O", 0.5636, 0.8917, 0.5632], ["O", 0.0869, 0.6409, 0.2479], ["Ti", 0.6214, 0.2546, 0.7152], ["O", 0.9667, 0.07, 0.7068], ["O", 0.8484, 0.5067, 0.2836], ["Ti", 0.8724, 0.9466, 0.75], ["O", 0.4279, 0.7181, 0.7628], ["O", 0.6366, 0.0567, 0.4121], ["O", 0.7675, 0.8786, 0.0435], ["O", 0.3527, 0.269, 0.9566], ["O", 0.7722, 0.4111, 0.0073], ["O", 0.8891, 0.1607, 0.0022], ["O", 0.7284, 0.429, 0.7161], ["Ti", 0.2647, 0.9282, 0.4524], ["O", 0.9798, 0.8928, 0.1465], ["O", 0.7413, 0.031, 0.809], ["Ti", 0.7758, 0.3819, 0.3704], ["O", 0.5449, 0.8133, 0.9547], ["O", 0.9394, 0.3774, 0.8496], ["O", 0.923, 0.8378, 0.3466], ["Ti", 0.5529, 0.8969, 0.3757], ["O", 0.4837, 0.1686, 0.1925], ["O", 0.1031, 0.3989, 0.345], ["Ti", 0.7945, 0.8772, 0.2196], ["O", 0.1139, 0.2693, 0.004]]}, "structure_after_r2scan": {"lattice_angstrom": [[11.24, 0.193, 0.123], [0.193, 10.957, 0.018], [0.123, 0.018, 10.881]], "sites_fractional": [["Ti", 0.9321, 0.1788, 0.5755], ["O", 0.2236, 0.4632, 0.5511], ["Ti", 0.0904, 0.8355, 0.2649], ["Ti", 0.4739, 0.7482, 0.5886], ["Ti", 0.0076, 0.654, 0.6888], ["O", 0.4495, 0.563, 0.5473], ["O", 0.8116, 0.6927, 0.1605], ["Ti", 0.2795, 0.6817, 0.833], ["Ti", 0.9563, 0.9005, 0.4941], ["O", 0.2061, 0.8223, 0.8807], ["Ti", 0.8365, 0.7463, 0.9631], ["O", 0.6209, 0.6602, 0.6738], ["N", 0.6713, 0.5079, 0.4376], ["O", 0.2313, 0.0481, 0.5397], ["O", 0.9744, 0.0619, 0.4633], ["O", 0.6527, 0.1012, 0.0544], ["O", 0.3459, 0.6339, 0.2767], ["Ti", 0.6581, 0.0357, 0.5718], ["O", 0.3352, 0.4753, 0.8018], ["N", 0.0738, 0.264, 0.6056], ["O", 0.1168, 0.8314, 0.4405], ["Ti", 0.6669, 0.1127, 0.2315], ["O", 0.1873, 0.9701, 0.2788], ["Ti", 0.6477, 0.9577, 0.9348], ["Ti", 0.1342, 0.3281, 0.2002], ["O", 0.3314, 0.2647, 0.6462], ["Ti", 0.0871, 0.8598, 0.9909], ["O", 0.7051, 0.2747, 0.2801], ["O", 0.7278, 0.81, 0.8316], ["O", 0.5187, 0.5462, 0.9361], ["O", 0.328, 0.8033, 0.5559], ["O", 0.1568, 0.6333, 0.7415], ["Ti", 0.6211, 0.511, 0.6035], ["O", 0.9868, 0.5482, 0.568], ["Ti", 0.5139, 0.178, 0.9878], ["O", 0.2164, 0.1038, 0.8071], ["O", 0.2957, 0.6123, 0.9904], ["Ti", 0.626, 0.4915, 0.0543], ["Ti", 0.7165, 0.6302, 0.3084], ["O", 0.0979, 0.0265, 0.0137], ["O", 0.8941, 0.6208, 0.8092], ["O", 0.5947, 0.5741, 0.2085], ["Ti", 0.9567, 0.0813, 0.1275], ["Ti", 0.24, 0.6146, 0.1597], ["O", 0.5293, 0.3731, 0.6378], ["Ti", 0.469, 0.5647, 0.3661], ["O", 0.6256, 0.9352, 0.2217], ["N", 0.2726, 0.4364, 0.1329], ["Ti", 0.3929, 0.3196, 0.2177], ["O", 0.0014, 0.4439, 0.1051], ["O", 0.9747, 0.8128, 0.6456], ["O", 0.5946, 0.2714, 0.8745], ["O", 0.9483, 0.8629, 0.8858], ["Ti", 0.9581, 0.5915, 0.1651], ["Ti", 0.0755, 0.4124, 0.5099], ["O", 0.4384, 0.4023, 0.351], ["O", 0.5185, 0.7236, 0.4085], ["N", 0.8205, 0.0477, 0.2318], ["O", 0.5076, 0.046, 0.8978], ["O", 0.7198, 0.7863, 0.3574], ["Ti", 0.2078, 0.1674, 0.6529], ["O", 0.5474, 0.1252, 0.6621], ["O", 0.7549, 0.1856, 0.6085], ["O", 0.8022, 0.9375, 0.5831], ["Ti", 0.2247, 0.1407, 0.9636], ["Ti", 0.3541, 0.4256, 0.6408], ["N", 0.4027, 0.9539, 0.3476], ["O", 0.5053, 0.3795, 0.0843], ["O", 0.8953, 0.3265, 0.474], ["O", 0.9894, 0.684, 0.0219], ["O", 0.006, 0.2166, 0.1986], ["Ti", 0.8118, 0.48, 0.8468], ["O", 0.1863, 0.7871, 0.1215], ["Ti", 0.3721, 0.442, 0.9723], ["Ti", 0.9563, 0.3123, 0.9985], ["O", 0.3237, 0.0399, 0.0591], ["Ti", 0.3287, 0.0609, 0.2219], ["N", 0.2579, 0.2196, 0.248], ["Ti", 0.5858, 0.7043, 0.8566], ["O", 0.7163, 0.6163, 0.949], ["O", 0.5607, 0.8905, 0.5618], ["O", 0.0862, 0.6423, 0.2499], ["Ti", 0.6275, 0.2528, 0.7119], ["O", 0.956, 0.0691, 0.7112], ["O", 0.8471, 0.5109, 0.2852], ["Ti", 0.8662, 0.9441, 0.7515], ["O", 0.4266, 0.7228, 0.7646], ["O", 0.6295, 0.0597, 0.4111], ["O", 0.7693, 0.8833, 0.0434], ["O", 0.3553, 0.266, 0.9629], ["O", 0.7692, 0.4093, 0.0082], ["O", 0.8912, 0.1638, 0.9999], ["O", 0.7281, 0.4288, 0.7163], ["Ti", 0.2629, 0.9185, 0.4485], ["O", 0.9801, 0.8969, 0.1465], ["O", 0.735, 0.0331, 0.8105], ["Ti", 0.7831, 0.3804, 0.3718], ["O", 0.5428, 0.8184, 0.9592], ["O", 0.9396, 0.3758, 0.8461], ["O", 0.9253, 0.8358, 0.3468], ["Ti", 0.5548, 0.8962, 0.3734], ["O", 0.4765, 0.1662, 0.1913], ["O", 0.0975, 0.4033, 0.3431], ["Ti", 0.7964, 0.8779, 0.2205], ["O", 0.119, 0.2714, 0.0001]]}, "run_times": ["r²SCAN and HSE06 on the channel's crystal in our DFT code (4 atoms): 11 s on 16 vCPUs (Intel Xeon).", "melt and quench of the insulator on the channel with PET-MAD, 10 runs (287 atoms): 618 to 3,534 s each on 16 vCPUs (AMD EPYC, Intel Xeon).", "r²SCAN relaxation of the stack in our DFT code, 10 runs (377 atoms): 411 to 953 s each on 16 vCPUs (AMD EPYC, Intel Xeon).", "melt, quench and vibrations of the glass with PET-MAD, on its energy's gradient, 6 runs (105 atoms): 2,239 to 2,509 s each on 4 vCPUs (AMD EPYC).", "r²SCAN relaxation of the glass in our DFT code, 6 runs (105 atoms): 143 to 423 s each on 16 vCPUs (AMD EPYC).", "levels of the glass in our DFT code, once with HSE06 and twice with dielectric-dependent PBE0, 6 runs (105 atoms): 266 to 446 s each on 16 vCPUs (AMD EPYC, Intel Xeon)."]}